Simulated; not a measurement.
{"formula": "MoS2", "space_group": "R3m", "property": "Raman spectrum", "method": {"name": "harmonic modes at Γ, from force constants by displacements in r²SCAN+rVV10, and Born charges and Raman tensors by perturbation theory in r²SCAN, with Placzek's formula for a powder's areas at 532 nm and 300 K, off resonance", "program": "The DFT code, with our own scripts for the modes, their symmetries and their areas", "known_error": "In our tests on 40 insulators, half of 110 measured Raman lines were met within 1.4%, and nine in ten within 7%; the line of largest area was the one that is measured strongest in 8 of 10 crystals (whose spectra we took from memory), and no efficiency was set against a measured one."}, "notes": ["Strongest means of largest area. Widths aren't calculated, and a narrow line may stand taller.", "Polar modes are given at their transverse frequencies, with only the Raman area that is scattered near those. Their longitudinal and oblique waves scatter at other frequencies, and are left out of the lines, the total and the shares.", "Stability away from Γ wasn't calculated."], "caution": "Some of these results are doubtful; see the notes after them.", "values": {"lines_allowed_by_symmetry": 4, "strongest_line_cm-1": 416, "strongest_line_percent_of_area": 51, "strongest_line_efficiency_1e-9_per_cm_per_sr": 2200, "total_efficiency_1e-9_per_cm_per_sr": 4400, "lines": [{"frequency_cm-1": 288, "symmetry": "E", "area_percent_of_strongest": "<1", "kinetic_energy_and_motion": "S 100%"}, {"frequency_cm-1": 384, "symmetry": "E", "area_percent_of_strongest": 95, "kinetic_energy_and_motion": "S 60%, Mo 40%"}, {"frequency_cm-1": 416, "symmetry": "A1", "area_percent_of_strongest": 100, "kinetic_energy_and_motion": "S 100%"}, {"frequency_cm-1": 469, "symmetry": "A1", "area_percent_of_strongest": "<1", "kinetic_energy_and_motion": "S 60%, Mo 40%; stretches Mo–S"}], "optical_modes_by_where_symmetry_allows_them": {"Raman and infrared": "2A1 + 2E"}, "mean_electronic_permittivity": 11.85}, "measured": ["Measured on MoS2 (2H, P63/mmc): electronic permittivity 15.2 (in the basal plane, 298 K, Lorentz oscillator reflectance fit).", "Measured on MoS2 (2H, P63/mmc): electronic permittivity 6.25 (along c, infrared reflectivity)."], "structure": {"cell": {"a": 3.175, "c": 18.585}, "sites": [["Mo", "3a", 0, 0, 0], ["S", "3a", 0, 0, 0.2497], ["S", "3a", 0, 0, 0.417]], "relaxed_in": "r²SCAN+rVV10", "starting_structure": "a measured one from the Crystallography Open Database"}, "ground_state": {"method": "r²SCAN+rVV10", "program": "dft", "energy_above_hull_meV_per_atom": 0, "magnetic_order": "none"}, "notes_on_the_results": {"notes": ["The line at 384 cm⁻¹ is 95% as strong as the strongest, so a small error could make them change places.", "With a least direct gap of only 1.80 eV in r²SCAN+rVV10, the Raman strengths are rough, and in our test a gap of 1.2 eV gave ZnO the wrong strongest line. They grow fast as a gap narrows, so any error in the gap shows in them, and a laser of 2.33 eV that is near the real gap, or above it, gives other strengths, by resonance.", "The remaining notes are on the crystal's structure and ground state.", "At its size, the gap in r²SCAN+rVV10 is typically 20 to 40% too narrow, by our tests, and can be under half the real one."]}, "run_times": {"this_property": ["r²SCAN+rVV10 finite-difference Γ-point phonons with their ground state (3 atoms, 338 k-points): 97 s on 4 vCPUs (AMD EPYC).", "r²SCAN DFPT permittivity and Born charges with their ground state (3 atoms, 338 k-points, 2,704-point k-mesh for the field's response in a reduced basis): 88 s on 16 vCPUs (AMD EPYC).", "r²SCAN DFPT Raman tensors and χ⁽²⁾ with their ground state (3 atoms, 7×7×7 k-mesh, 22×22×22 k-mesh for the field's response in a reduced basis): 55 min on 16 vCPUs (AMD EPYC).", "Together these used 15 vCPU-hours."]}}